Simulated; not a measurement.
{"formula": "C2H12FN6O3P", "space_group": "Cm", "property": "Bader charges", "method": {"name": "r²SCAN+rVV10, with Bader's analysis of the density", "program": "our DFT code", "known_error": "In our tests on over 100 crystals, our DFT code's and VASP's mean charges of an element differed by 0.01 e in the median, and by about 0.3 e at most, in perchlorates, where our DFT code's match a calculation with all the electrons."}, "notes": ["A Bader charge is not an oxidation state: in a salt it's usually smaller, and in an alloy it also counts how the atoms share the space.", "Our own script averages the atoms' charges, and gives any maximum of the density on a bond between two like atoms of a non-metal or metalloid to those atoms.", "The remaining notes are on the crystal's structure and ground state.", "In a crystal of molecules, the gap in r²SCAN+rVV10 was typically 35 to 45% narrower than by G₀W₀ in our tests."], "structure": {"cell": {"a": 13.082, "b": 7.289, "c": 11.357, "beta": 119.36}, "sites": [["C", "2a", 0, 0, 0], ["C", "2a", 0.4728, 0, 0.2889], ["C", "4b", 0.4756, 0.2504, 0.64], ["H", "4b", 0.0089, 0.3422, 0.8257], ["H", "4b", 0.0131, 0.2804, 0.013], ["H", "4b", 0.1004, 0.3422, 0.2858], ["H", "4b", 0.1162, 0.1954, 0.62], ["H", "4b", 0.1345, 0.1651, 0.1344], ["H", "4b", 0.13, 0.2694, 0.8122], ["H", "4b", 0.3104, 0.2673, 0.4812], ["H", "4b", 0.3206, 0.2244, 0.6403], ["H", "4b", 0.3337, 0.1203, 0.294], ["H", "4b", 0.3502, 0.3798, 0.8525], ["H", "4b", 0.4839, 0.2796, 0.2844], ["H", "4b", 0.4819, 0.3448, 0.4746], ["P", "2a", 0.3167, 0, 0.8423], ["P", "2a", 0.7893, 0, 0.2591], ["O", "2a", 0.45, 0, 0.9165], ["O", "2a", 0.9208, 0, 0.3128], ["O", "4b", 0.2458, 0.325, 0.2924], ["O", "4b", 0.2647, 0.1755, 0.7636], ["N", "2a", 0.3714, 0, 0.2898], ["N", "2a", 0.8926, 0, 0.8938], ["N", "4b", 0.0239, 0.3422, 0.2889], ["N", "4b", 0.0277, 0.2154, 0.5667], ["N", "4b", 0.0421, 0.2779, 0.7724], ["N", "4b", 0.0534, 0.1584, 0.053], ["N", "4b", 0.3593, 0.2432, 0.5822], ["F", "2a", 0.2809, 0, 0.957], ["F", "2a", 0.7314, 0, 0.0994]], "relaxed_in": "r²SCAN+rVV10", "starting_structure": "a calculated one from the Materials Project"}, "values": {"mean_charges_e": {"C": 1.85, "H": 0.5, "P": 3.87, "O": -1.55, "N": -1.34, "F": -0.85}, "mean_basin_volumes_Å3": {"C": 4.5, "H": 2.7, "P": 2.9, "O": 16.9, "N": 17.3, "F": 17.9}}, "ground_state": {"method": "r²SCAN+rVV10", "program": "our DFT code", "energy_above_hull_meV_per_atom": 12, "magnetic_order": "none"}, "notes_on_the_results": {"notes": ["The basins leave out 8% of the cell, where the density is under 0.001 electrons per bohr³."]}, "run_times": {"this_property": ["Our DFT code, r²SCAN+rVV10 single point with Bader charges (50 atoms, 75 k-points): 32 s on 16 vCPUs (AMD EPYC)."]}}